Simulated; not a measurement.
{"reaction": "Hf(SiCl3)Cl3 → HfCl3 + SiCl3", "what": "Loss of SiCl3 from trichloro(trichlorosilyl)hafnium as a radical, in the gas", "ligands": {"SiCl3": "trichlorosilyl"}, "about": "Each species is calculated as one uncharged molecule in vacuum, in its lowest form found, whatever its form in a real solid, liquid or vapour. Molecules are chosen to fill series, and some have never been made.", "series": ["Loss of SiCl3 from M(SiCl3)Cl3 as a radical, in the gas", "Loss of X from HfCl3X as a radical, in the gas"], "method": {"program": "The DFT code, in Gaussian basis sets, with all electrons and scalar relativity (X2C).", "structures": "Shapes, conformers and spins were searched with the learned potential OrbMol-v2. The lowest few of each spin were then relaxed in PBE0-D3(BJ), which also gave the harmonic vibrations. That used x2c-TZVPPall on C and H, and the energies' basis on other atoms.", "energies": "Single points on those structures, each with a search for lower electronic states, in x2c-TZVPPall (quadruple zeta from K on) with added diffuse functions, and with no counterpoise correction. Open shells are unrestricted, and so is a singlet where that lowers it. Each species has the spin that is lowest in ωB97M-V, which is the main method. ωB97M(2) is a double hybrid. Its second-order term can fail badly for a partly filled d shell, above all in the first row.", "CCSD(T)": "On restricted Hartree–Fock orbitals, in x2c-TZVPPall, plus MP2's change on going to x2c-QZVPPall with added diffuse functions. Hf to Hg instead have cc-pwCVTZ-PP and cc-pwCVQZ-PP, with core potentials. The valence is correlated, with any shells just under it, and the rest is frozen. It isn't extrapolated to a complete basis.", "thermal_terms": "An ideal gas at 1 bar, of rigid rotors with PBE0-D3(BJ)'s unscaled harmonic vibrations. The entropy of modes under about 100 cm⁻¹ is damped by Grimme's formula. Only one conformer counts, so entropies and free energies of floppy molecules are rough. All the methods share these terms, and the spin–orbit shift.", "charges_and_bond_orders": "Intrinsic charges and spin populations come from the DFT code's own form of intrinsic atomic orbitals, and bond orders are Wiberg–Mayer indices in similar orbitals.", "spin_orbit_coupling": "Its shift is that of self-consistent two-component PBE0, in a triple-zeta basis with spin–orbit core potentials on heavy atoms. A light degenerate radical has its first-order lowering instead, and a free F, Cl or Br atom has its hydride's shift plus that lowering (an atom's from the DFT code's built-in PBE atom)."}, "check_against_measurements": "This reaction counts as unchecked, as the check had too few cases like it. On 30 measured transition metals' bond enthalpies (nearly all to F, Cl or methyl, and none of them to Zr or Hf), ωB97M-V is off by a mean of 18 kJ/mol (4.8%), and passes the marks that were set beforehand.", "check_of_the_search": "Of 139 random reactions that were searched again, with 2.5 times the effort and other random starts, 0 of 263 species and 2 of 32 saddles came out over 4 kJ/mol lower. The largest fall in a barrier was 41 kJ/mol (13%). The reaction enthalpies moved by a mean of 0.1 kJ/mol (0.04%). That leaves out 1 whose repeat hadn't ended.", "products_less_reactants": {"enthalpy_at_298_K_kJ_per_mol": {"ωB97M-V": 265.1, "PBE0-D3(BJ)": 257.3, "r²SCAN-D4": 244.3, "ωB97M(2)": 266.7, "CCSD(T)": 266.0}, "agreement": "The 5 values agree on its sign. They span 22 kJ/mol, or 8% of ωB97M-V's.", "its_parts_kJ_per_mol": {"ωB97M-V electronic energy": 270.9, "spin–orbit shift": -0.4, "PBE0-D3(BJ) zero-point energy": -3.3, "heating to 298 K": -2.2}, "PBE0-D3(BJ)_entropy_at_298_K_J_per_mol_K": 177, "ωB97M-V_Gibbs_energy_at_1_bar_kJ_per_mol": {"298 K": 212, "500 K": 173, "700 K": 134}, "D3(BJ)_dispersion's_part_of_PBE0's_value_kJ_per_mol": 16.8}, "the_broken_bond_in_PBE0-D3(BJ)": {"ligand": "SiCl3", "distances_Å": {"Hf–Si": 2.707}, "bond_order": 0.77, "relaxed_force_constant_N_per_m": 124, "ligand's_intrinsic_charge_e": -0.27, "ligand's_Bader_charge_e": -0.45, "electronic_energy_to_part_the_unrelaxed_fragments_kJ_per_mol": 276, "their_relaxation_afterwards_kJ_per_mol": {"the rest": -11, "the ligand": -2}}, "ceilings_on_the_rate": {"method": "A rough ceiling, as no path was searched: the equilibrium constant, times the rate at which the two products would rejoin if every collision of hard spheres 5 Å across did so, and at most kT/h. A barrier to rejoining, a change of spin or the need to line up makes the real rate lower, perhaps by powers of ten. It's the forward rate alone, in the high-pressure limit, so a small molecule at a reactor's pressure can be far slower, and a surface far faster. The rates aren't checked against measurements, and an error of 10 kJ/mol changes one 8-fold at 300 °C. The methods share their entropies, whose error can be tenfold too, and isn't in the spread.", "200 °C": {"log10_of_the_rate_per_s": {"ωB97M-V": -10.1, "PBE0-D3(BJ)": -9.2, "r²SCAN-D4": -7.8, "ωB97M(2)": -10.2, "CCSD(T)": -10.2}, "spread_across_methods_in_powers_of_ten": 2.5, "in_ωB97M-V": {"set_by": "the products' parting", "ΔH_kJ_per_mol": 262, "log10_of_the_prefactor_of_exp(−ΔH/RT)_per_s": 18.9}}, "300 °C": {"log10_of_the_rate_per_s": {"ωB97M-V": -4.9, "PBE0-D3(BJ)": -4.2, "r²SCAN-D4": -3.0, "ωB97M(2)": -5.0, "CCSD(T)": -5.0}, "spread_across_methods_in_powers_of_ten": 2.0, "in_ωB97M-V": {"set_by": "the products' parting", "ΔH_kJ_per_mol": 261, "log10_of_the_prefactor_of_exp(−ΔH/RT)_per_s": 18.9}}, "400 °C": {"log10_of_the_rate_per_s": {"ωB97M-V": -1.3, "PBE0-D3(BJ)": -0.7, "r²SCAN-D4": 0.4, "ωB97M(2)": -1.4, "CCSD(T)": -1.3}, "spread_across_methods_in_powers_of_ten": 1.7, "in_ωB97M-V": {"set_by": "the products' parting", "ΔH_kJ_per_mol": 259, "log10_of_the_prefactor_of_exp(−ΔH/RT)_per_s": 18.8}}}, "species": [{"species": "Hf(SiCl3)Cl3", "name": "trichloro(trichlorosilyl)hafnium", "formula": "Cl6HfSi", "spin": "singlet", "starts_relaxed": {"by the learned potential": 16, "by DFT, until clearly higher": 5}, "in_PBE0-D3(BJ)": {"bonds_to_the_centre": [{"ligand": "SiCl3", "count": 1, "distances_Å": {"Hf–Si": 2.707}, "bond_order": 0.77, "relaxed_force_constant_N_per_m": 124, "ligand's_intrinsic_charge_e": -0.27}, {"ligand": "Cl", "count": 3, "distances_Å": {"Hf–Cl": 2.293}, "bond_order": 1.12, "relaxed_force_constant_N_per_m": 267, "ligand's_intrinsic_charge_e": -0.28}], "angles_degrees": {"Cl–Hf–Cl": [115], "Cl–Hf–Si": [103, 104]}, "centre's_charge_e": {"intrinsic": 1.12, "Bader": 2.25}, "dipole_moment_D": 2.26, "highest_filled_level_eV": -8.06, "orbital_gap_eV": 5.16, "zero_point_energy_kJ_per_mol": 24.7, "entropy_at_298_K_J_per_mol_K": 490, "strongest_harmonic_infrared_bands_[cm⁻¹,km/mol]": [[132, 20], [386, 26], [405, 143], [526, 74], [563, 258]], "atoms_Å": "Hf 0.000 0.000 0.000; Cl -0.462 1.537 3.608; Si -1.567 0.685 2.099; Cl -3.014 2.036 1.550; Cl -2.521 -0.959 2.881; Cl 0.918 1.995 -0.661; Cl 1.490 -1.487 0.911; Cl -1.478 -0.917 -1.494"}}, {"species": "HfCl3", "name": "hafnium trichloride", "formula": "Cl3Hf", "spin": "doublet", "⟨S²⟩_in_ωB97M-V": 0.751, "starts_relaxed": {"by the learned potential": 16, "by DFT, until clearly higher": 5}, "in_PBE0-D3(BJ)": {"bonds_to_the_centre": [{"ligand": "Cl", "count": 3, "distances_Å": {"Hf–Cl": 2.307}, "bond_order": 1.06, "relaxed_force_constant_N_per_m": 251, "ligand's_intrinsic_charge_e": -0.33}], "angles_degrees": {"Cl–Hf–Cl": [120]}, "centre's_charge_e": {"intrinsic": 1.0, "Bader": 1.93}, "centre's_intrinsic_spin_population": 1.05, "dipole_moment_D": 0.0, "highest_filled_level_eV": -6.13, "orbital_gap_eV": 3.63, "zero_point_energy_kJ_per_mol": 8.3, "entropy_at_298_K_J_per_mol_K": 347, "strongest_harmonic_infrared_bands_[cm⁻¹,km/mol]": [[393, 173]], "atoms_Å": "Hf 0.000 0.000 0.000; Cl 0.525 -2.243 0.124; Cl -2.089 0.659 -0.722; Cl 1.567 1.585 0.594"}}, {"species": "SiCl3", "name": "trichlorosilyl radical", "formula": "Cl3Si", "smiles": "Cl[Si](Cl)Cl", "spin": "doublet", "⟨S²⟩_in_ωB97M-V": 0.752}], "run_times": ["search over shapes, conformers and spins, with the learned potential OrbMol-v2, 3 runs (4 to 8 atoms): 11 to 29 s each on 4 vCPUs (AMD EPYC).", "PBE0-D3(BJ) relaxations and vibrations, in the DFT code (8 atoms): 1,667 s on 8 vCPUs (AMD EPYC).", "single points in four functionals, with PBE0's charges and bond orders, in the DFT code (8 atoms): 111 s on 8 vCPUs (AMD EPYC).", "PBE0-D3(BJ) relaxations and vibrations, in the DFT code, 2 runs (4 atoms): 72 to 500 s each on 4 vCPUs (AMD EPYC).", "single points in four functionals, with PBE0's charges and bond orders, in the DFT code, 2 runs (4 atoms): 17 to 69 s each on 4 vCPUs (AMD EPYC).", "PBE0 single points without and with spin–orbit coupling, in the DFT code, 3 runs (4 to 8 atoms): 14 to 30 s each on 4 vCPUs (AMD EPYC).", "CCSD(T) in a triple-zeta basis, and MP2 in a quadruple-zeta one, in the DFT code (8 atoms): 235 s on 16 vCPUs (AMD EPYC).", "CCSD(T) in a triple-zeta basis, and MP2 in a quadruple-zeta one, in the DFT code, 2 runs (4 atoms): 16 to 118 s each on 8 vCPUs (AMD EPYC).", "PBE0-D3(BJ) single points of the two unrelaxed fragments, in the DFT code (4 atoms): 16 s on 4 vCPUs (AMD EPYC)."]}